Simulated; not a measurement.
{"formula": "Y2RuGe", "space_group": "P2_1/m", "property": "Mössbauer parameters", "of": {"nucleus": "99Ru"}, "method": {"name": "r²SCAN", "program": "dft", "known_error": "In our tests its isomer shifts missed 11 measured ones by 0.06 mm/s on average, of a range of 1.9."}, "notes": ["The parameters are for atoms at rest. Velocities are for the γ ray of 89.4 keV. The coupling is eQVzz, for the excited level's tabulated quadrupole moment Q of +231 mb (Stone, IAEA, INDC(NDS)-0833, 2021).", "The isomer shift is against Ru metal, from the density at the nucleus by a straight line that is fitted to the measured shifts of 11 sites. Four of those are complex ions, which we calculated in salts of our own choice. We haven't compared this nucleus's calculated couplings with measured ones."], "structure": {"cell": {"a": 6.019, "b": 3.68, "c": 8.454, "beta": 108.06}, "sites": [["Y", "2e", 0.2001, 0.25, 0.4175], ["Y", "2e", 0.7272, 0.25, 0.9439], ["Ru", "2e", 0.1183, 0.25, 0.7838], ["Ge", "2e", 0.6352, 0.25, 0.2838]], "relaxed_in": "r²SCAN", "starting_structure": "a calculated one from the Alexandria database"}, "values": {"sites": {"Ru": {"isomer_shift_mm_per_s": -0.14, "quadrupole_coupling_mm_per_s": -1.06, "Vzz_1e21_V_per_m2": -13.7, "asymmetry": 0.41, "Vzz_axis": "at 46° to its shortest bond (to Ge)"}}}, "ground_state": {"method": "r²SCAN", "program": "dft", "energy_above_hull_meV_per_atom": 70, "magnetic_order": "none"}, "notes_on_the_results": {"notes": ["By Löwdin's projections, Ru's d orbitals hold 7.59 electrons, and dxy + dx²−y² − (dxz + dyz)/2 − dz² is +0.02, with z along the axis of Vzz. These counts move charge from anions to cations, so they compare only between sites with like neighbours, and to about 0.03 electron. A positive imbalance makes Vzz more positive, but uneven p orbitals, which aren't counted, often outweigh it."]}, "run_times": {"this_property": ["r²SCAN single point with electric field gradients, 2 runs (8 atoms): 17 s (2,112 k-points) and 29 s (1,056 k-points) on 16 vCPUs.", "r²SCAN single point (8 atoms, 486 k-points): 24 s on 16 vCPUs (Intel Xeon).", "Together these used 19 vCPU-minutes."]}}